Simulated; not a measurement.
{"formula": "Nb", "space_group": "Im-3m", "property": "the elastic constants, and the bulk, shear and Young's moduli", "method": {"name": "small strains, starting from the crystal as relaxed in PBE", "program": "our DFT code", "run_in": "PBE", "as_run": ["Our DFT code strained the relaxed crystal, in PBE."], "in_general": "The cell is strained slightly along each independent direction, its atoms are relaxed, and the elastic constants are read from the stresses, in the ground state's own method and magnetic order. The moduli are Hill's means for a dense polycrystal at 0 K. They say how a perfect crystal gives at first, and nothing of when it yields or breaks. Our DFT code, VASP or ABINIT gives the forces and stresses, and our own scripts fit the constants to them. Outside our DFT code they also relax the atoms, and they correct VASP's stress for its cutoff."}, "notes": ["Our DFT code strained the relaxed crystal, in PBE."], "caution": "Some of these results are doubtful; see the notes after them.", "values": {"bulk_modulus_in_GPa": 171, "shear_modulus_in_GPa": 28, "Young's_modulus_in_GPa": 79}, "structure": {"cell": {"a": 3.309}, "sites": [["Nb", "2a", 0, 0, 0]], "relaxed_in": "PBE", "starting_structure": "a measured one from the Crystallography Open Database"}, "notes_on_the_results": {"notes": ["Elastic constants in GPa (atoms relaxed under strains of about 2%): C₁₁ = 246, C₁₂ = 134, C₄₄ = 16.6.", "A polycrystal, by Hill's mean: bulk modulus 171 GPa, shear modulus 27.7 GPa, Young's modulus 78.8 GPa, Poisson's ratio 0.42. The crystal is so anisotropic that the mean is only a rough guide, since Reuss's and Voigt's bounds put the shear modulus between 23.0 and 32.3 GPa."]}, "run_times": {"this_calculation": ["Our DFT code, PBE relaxation in a fixed cell for the elastic constants, 2 runs (1 atom, 28×28×28 k-mesh, 1 step): 6 to 11 s each on 4 vCPUs (AMD EPYC)."]}}